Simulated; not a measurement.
{"formula": "Ca3SiO", "space_group": "Pm-3m", "property": "orbital make-up of the electronic states", "method": {"name": "r²SCAN, with Löwdin's projections of the states", "program": "our DFT code", "known_error": "In our tests on 61 crystals, our DFT code and VASP agreed within 0.05 eV on a centre and 1 point on a share nine times in ten, but another choice of orbitals often changes a share by 10 to 60% of itself, and typically moves a centre by 0.1 eV, or by 0.3 for an early metal's d and 0.7 for a metal's p."}, "notes": ["Our DFT code projects the states on free atoms' orbitals, made orthogonal by Löwdin's method, and our own script averages over energy, so counts and shares are approximate.", "A shell's centre is the mean energy of the middle 80% of its filled states, over all its element's atoms, and its marks are the means around their 10% and 90% points. Its count includes its share of the bonds, so a formally empty shell has one too.", "What a shell has below the lowest energy that is counted, as in the 2s bands of N, O and F, is left out, so its count can be short.", "Energies are from the valence-band top, and states are counted down to −12 eV. A shell may have gaps between its marks, so its centre is a mean and needn't be a level. Weight in a distant band can pull a mark far out, and the centre too.", "The shares of the highest filled and the lowest empty state are means over any states that are degenerate with them. Those within 0.3 eV can differ, since a flatter band nearby can outweigh that state.", "The rest of the states lies in shells that aren't named, such as most elements' outer s, or in no orbital, as between the atoms. Most metals' empty p shells aren't projected on, so their neighbours' counts and shares take in part of that weight.", "The empty d shell of Ca is projected on for the shares, and not for the counts.", "The d shell of Ca is wide enough to take in part of the neighbours' states, so its weight in the filled states can be too high."], "caution": "The crystal's structure or ground state is in some doubt; see the notes after the results.", "values": {"filled_shells": {"Si 3p": {"electrons_per_atom": 4.4, "centre_eV": -1.56, "lower_mark_eV": -2.4, "upper_mark_eV": -0.9}, "O 2p": {"electrons_per_atom": 5.4, "centre_eV": -5.15, "lower_mark_eV": -5.7, "upper_mark_eV": -4.6}}, "shares_within_0.3_eV_of_the_valence_band_top_percent": {"Si 3p": 79, "Ca 3d": 15, "O 2p": 1, "the rest": 4}, "shares_within_0.3_eV_of_the_conduction_band_bottom_percent": {"Ca 3d": 83, "Si 3p": 4, "the rest": 12}, "shares_of_the_highest_filled_state_percent": {"Si 3p": 93, "O 2p": 2, "the rest": 4}, "shares_of_the_lowest_empty_state_percent": {"Ca 3d": 87, "the rest": 13}}, "structure": {"cell": {"a": 4.696}, "sites": [["Ca", "3c", 0, 0.5, 0.5], ["Si", "1a", 0, 0, 0], ["O", "1b", 0.5, 0.5, 0.5]], "relaxed_in": "r²SCAN", "starting_structure": "a calculated one from the Open Quantum Materials Database"}, "ground_state": {"method": "r²SCAN", "program": "our DFT code", "energy_above_hull_meV_per_atom": 0, "magnetic_order": "none"}, "notes_on_the_results": {"notes": ["The remaining notes are on the crystal's structure and ground state.", "In r²SCAN, a gap as narrow as this crystal's is often half the real one, or less."]}, "run_times": {"this_property": ["Our DFT code, r²SCAN single point with density of states, 2 runs (5 atoms, 6×6×6 k-mesh, 12×12×12 k-mesh for the density of states): 5 to 8 s each on 4 vCPUs (AMD EPYC).", "Of these, the runs added for the analysis of the shells (methods run: r²SCAN) used 20 vCPU-seconds.", "Of these, the runs added for the analysis of the band edges (methods run: r²SCAN) used 32 vCPU-seconds.", "A calculation may also rest on runs that weren't added for it."]}}